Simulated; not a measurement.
{"formula": "Ba4RhI5", "space_group": "C2/m", "property": "electric field gradients and quadrupole couplings", "method": {"name": "r²SCAN+rVV10", "program": "dft", "known_error": "In our tests on 74 crystals, 83 quadrupole couplings of various elements lay typically 10% from the measured ones, and within 25% four times in five, though small ones can be far off."}, "notes": ["The gradients are for atoms at rest. Vzz is the tensor's principal value of largest size. A coupling is the size of eQVzz/h, for the isotope's tabulated quadrupole moment Q (Stone, IAEA, INDC(NDS)-0833, 2021). A site's number counts its element's sites in the structure's order.", "Spin–orbit coupling is left out, which can move the gradients at and beside I. In our tests it moved some heavy elements' by next to nothing, and Bi's in Bi₂Se₃ by over half.", "The remaining notes are on the crystal's structure and ground state.", "In our tests on compounds of Rh, Ir, Pd, Pt or Au with oxygen or a halogen, the gap in r²SCAN+rVV10 was typically 30 to 50% narrower than HSE06's, which may itself be too wide."], "structure": {"cell": {"a": 20.938, "b": 4.801, "c": 9.376, "beta": 106.42}, "sites": [["Ba", "4i", 0.154, 0, 0.094], ["Ba", "4i", 0.497, 0, 0.7721], ["Rh", "2a", 0, 0, 0], ["I", "2c", 0, 0, 0.5], ["I", "4i", 0.331, 0, 0.1646], ["I", "4i", 0.3276, 0, 0.641]], "relaxed_in": "r²SCAN+rVV10", "starting_structure": "a calculated one from the Alexandria database"}, "values": {"sites": {"Ba1": {"Vzz_1e21_V_per_m2": 3.22, "asymmetry": 0.33, "isotope": "137Ba", "quadrupole_coupling_size_MHz": 18.4, "highest_NQR_line_MHz": 9.36}, "Ba2": {"Vzz_1e21_V_per_m2": 1.68, "asymmetry": 0.56, "isotope": "137Ba", "quadrupole_coupling_size_MHz": 9.58, "highest_NQR_line_MHz": 5.03}, "Rh": {"Vzz_1e21_V_per_m2": -3.16, "asymmetry": 0.53}, "I1": {"Vzz_1e21_V_per_m2": -13.7, "asymmetry": 0.11, "Vzz_axis": "at 89° to its shortest bond (to Ba)", "isotope": "127I", "quadrupole_coupling_size_MHz": 228, "highest_NQR_line_MHz": 68.1}, "I2": {"Vzz_1e21_V_per_m2": 6.58, "asymmetry": 0.01, "Vzz_axis": "at 17° to its shortest bond (to Ba)", "isotope": "127I", "quadrupole_coupling_size_MHz": 110, "highest_NQR_line_MHz": 32.9}, "I3": {"Vzz_1e21_V_per_m2": 3.11, "asymmetry": 0.09, "Vzz_axis": "at 48° to its shortest bond (to Ba)", "isotope": "127I", "quadrupole_coupling_size_MHz": 51.8, "highest_NQR_line_MHz": 15.5}}}, "ground_state": {"method": "r²SCAN+rVV10", "program": "dft", "energy_above_hull_meV_per_atom": 83, "magnetic_order": "none"}, "notes_on_the_results": {"notes": ["By Löwdin's projections, I1's p orbital along the axis of Vzz holds 1.87 electrons, and the two across it 1.74 each on average; I2's p orbital along the axis of Vzz holds 1.74 electrons, and the two across it 1.80 each on average; I3's p orbital along the axis of Vzz holds 1.77 electrons, and the two across it 1.78 each on average. These counts move charge from anions to cations, so they compare only between sites with like neighbours, and to about 0.03 electron. In our tests an imbalance of under 0.2 electron followed the gradient poorly."]}, "run_times": {"this_property": ["r²SCAN+rVV10 single point with electric field gradients (10 atoms, 96 k-points): 23 s on 16 vCPUs (Intel Xeon).", "r²SCAN+rVV10 single point (10 atoms, 96 k-points): 19 s on 16 vCPUs (Intel Xeon).", "Together these used 11 vCPU-minutes."]}}